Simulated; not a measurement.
{"formula": "ZrRhPdZn", "space_group": "F-43m", "property": "plasma frequency and Fermi velocity", "method": {"name": "r²SCAN", "program": "The DFT code and BoltzTraP2 26.3.1", "known_error": "In our tests on 28 metals, its plasma frequencies missed the measured ones by 13% in the median and were mostly too high, most of all in the magnets Fe and FeSn, at 1.7 and 2.6 times the measured."}, "notes": ["BoltzTraP2 interpolated the bands from 120 irreducible k-points. The sums over the Fermi surface are at 300 K, without spin–orbit coupling. The plasma frequency is Drude's, unscreened. All electrons are taken to have one mean free path λ, which isn't calculated. Correlations that make electrons heavier are left out."], "structure": {"cell": {"a": 6.327}, "sites": [["Zr", "4a", 0, 0, 0], ["Rh", "4c", 0.25, 0.25, 0.25], ["Pd", "4d", 0.75, 0.75, 0.75], ["Zn", "4b", 0.5, 0.5, 0.5]], "relaxed_in": "r²SCAN", "starting_structure": "a calculated one from the Alexandria database"}, "values": {"plasma_frequency_eV": 5.19, "rms_fermi_velocity_1e5_m_per_s": 5.13, "resistivity_times_mean_free_path_1e-16_ohm_m2": 9.78}, "ground_state": {"method": "r²SCAN", "program": "dft", "energy_above_hull_meV_per_atom": 56, "magnetic_order": "none"}, "notes_on_the_results": {"notes": ["On their own k-mesh, these sums have 0.62 states per eV and atom at the Fermi level."]}, "run_times": {"this_property": ["r²SCAN single point with band energies, 3 runs (4 atoms, 9×9×9 k-mesh): from 7 s (bands at 56 k-points) to 21 s (bands at 320 k-points) on 4 vCPUs (Intel Xeon), summing to 37 s.", "BoltzTraP2, band interpolation and Boltzmann transport, 2 runs (4 atoms, 3 bands): 6 s (56 irreducible k-points) and 6 s (120 irreducible k-points) on 4 vCPUs (AMD EPYC).", "Together these used 3.3 vCPU-minutes."]}}